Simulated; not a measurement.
{"formula": "Rb3NaMn2Br9", "space_group": "P-3m1", "property": "plasma frequency and Fermi velocity", "method": {"name": "r²SCAN+U+rVV10 (U = 1.7 eV on Mn)", "program": "The DFT code and BoltzTraP2 26.3.1", "known_error": "In our tests on 28 metals, its plasma frequencies missed the measured ones by 13% in the median and were mostly too high, most of all in the magnets Fe and FeSn, at 1.7 and 2.6 times the measured."}, "notes": ["BoltzTraP2 interpolated the bands from 131 irreducible k-points. The sums over the Fermi surface are at 300 K, without spin–orbit coupling. The plasma frequency is Drude's, unscreened. All electrons are taken to have one mean free path λ, which isn't calculated. Correlations that make electrons heavier are left out.", "These figures depend on the U, and this method can leave a real Mott insulator metallic.", "These are the figures of the magnetic order that is given, and can change much with that order.", "The remaining notes are on the crystal's structure and ground state.", "r²SCAN+U+rVV10 can choose the wrong magnetic order, or give one to a crystal that really has none."], "caution": "The crystal's structure or ground state is in some doubt; see the notes after the results.", "structure": {"cell": {"a": 7.528, "c": 9.319}, "sites": [["Rb", "1a", 0, 0, 0], ["Rb", "2d", "1/3", "2/3", 0.341], ["Na", "1b", 0, 0, 0.5], ["Mn", "2d", "1/3", "2/3", 0.8322], ["Br", "3e", 0.5, 0, 0], ["Br", "6i", 0.1709, 0.8291, 0.6806]], "relaxed_in": "r²SCAN+U+rVV10 (U = 1.7 eV on Mn)", "starting_structure": "a calculated one from the Alexandria database"}, "values": {"plasma_frequency_eV": 0.87, "rms_fermi_velocity_1e5_m_per_s": 2.73, "resistivity_times_mean_free_path_1e-16_ohm_m2": 182, "lowest_plasma_frequency_eV": 0.55, "highest_plasma_frequency_eV": 0.99, "resistivity_times_mean_free_path_along_best_axis_1e-16_ohm_m2": 143, "resistivity_times_mean_free_path_along_worst_axis_1e-16_ohm_m2": 394, "spin_polarisation_of_current_percent": 100}, "ground_state": {"method": "r²SCAN+U+rVV10", "program": "dft", "energy_above_hull_meV_per_atom": 31, "magnetic_order": "ferromagnetic", "kind_of_order_is_decided_in_this_method": false}, "notes_on_the_results": {"notes": ["The plasma frequency is 0.99 eV in the ab plane and 0.55 along c, with a root mean square of 0.87.", "The resistivity times λ is 143 × 10⁻¹⁶ Ω m² in the ab plane and 394 along c, with a harmonic mean of 182.", "The mean plasma frequency is 0.87 eV for the majority spin and 0.00 eV for the minority spin, which add in squares. In these sums the two spins have 0.12 and 0.00 states per eV and atom. With one relaxation time, the current's spin polarisation is 100%, in favour of the majority spin.", "The remaining notes are on the crystal's structure and ground state.", "The magnetic order is undecided, since the lowest states are too close to rank with confidence.", "The Mn ions lie on a symmetry axis and, by a rough count from the net moment, may have their d level partly filled, and no run started from a Jahn–Teller distortion that alternates from ion to ion. So r²SCAN+U+rVV10 could have missed a gap that needs such a distortion, or an order of the orbitals or charges.", "The ground state's Fermi level lies about 0.2 eV below a gap of about 3.0 eV, with 1 hole between them for every 15 atoms.", "The crystal comes out as a metal with its U, which suits insulators: a U favours moments, and an order of charges or orbitals that would open a gap can be missed."]}, "run_times": {"this_property": ["r²SCAN+U+rVV10 single point with band energies, 5 runs (15 atoms, 288 k-points, spin-polarised): from 26 s (bands at 24 k-points) to 89 s (bands at 320 k-points) on 16 vCPUs (Intel Xeon), summing to 5.1 min.", "BoltzTraP2, band interpolation and Boltzmann transport, 3 runs (15 atoms, 10 bands): from 3 s (131 irreducible k-points) to 4 s (60 irreducible k-points) on 4 vCPUs, summing to 11 s.", "Together these used 82 vCPU-minutes."]}}